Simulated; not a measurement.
{"material": "amorphous SiO₂/largely crystalline HfO₂ with an oxide layer of 50% Mo and 50% Y", "family": "dipole layers between amorphous silica and largely crystalline hafnia", "design": {"dopant": "Y", "codopant": "Mo", "share": 50}, "added_cations_1e14_per_cm2": {"Mo": 3.63, "Y": 3.63}, "method": "Learned potentials made this structure. NEP89 quenched the two films, and PET-MAD relaxed them, and then, with every mass set to 25 u, melted the middle of the stack at 5000 K, held it at 3200 K for 4.5 ps, cooled it to 1400 K in 9 ps and then to 100 K, and relaxed it. r²SCAN at 500 eV (PAW, Γ point, dipole correction) then relaxed it for up to 12 steps, towards 0.12 eV/Å. Atoms tagged 0 stayed where the potentials put them, and those tagged 2 moved as one body. The undoped stacks' and crystalline oxides' values were calculated beforehand in the DFT code, with the same PAW files. A threshold shift is the vacuum step of a blank, which is the same stack with a layer of HfO₂, less this stack's.", "check_against_measurements": "This method missed its check: for six elements, differences between mean shifts were 0.32 V off, where 0.25 was allowed and predicting no change gives 0.44. That supports a large change's direction, and not its size. The other quantities are unchecked. No measured shift was compared for Mo. Measured with Y alone, in other stacks: −0.14 V for 0.1 nm of its oxide, and −0.22 V for 0.7 nm (Zheng et al., IEEE Transactions on Electron Devices, 2022).", "limits": "There is no silicon channel, gate metal or fixed charge, and the layer was put at the interface by hand. The potentials have no explicit long-range electrostatics. PET-MAD's energies favour large dipoles more than r²SCAN's do, so it probably exaggerates differences between layers. The slab's free faces can set its gap. The melt's height is fixed by an assumed volume for each oxide, which the added thickness mostly repeats.", "note": "This is one small glass. Its step scatters from glass to glass by 0.6 to 1.2 V, depending on the layer, so only the mean of many is a prediction. A state's shares are as the DFT code divides it among the atoms, and another division would give other shares.", "zero_of_the_shifts": "The blank only adds HfO₂ to HfO₂, which should shift nothing, yet its vacuum step lies 0.26 ± 0.05 V from that of the stack with no layer, for an unknown cause. So the zero of these shifts is unsure by about that much, and those from the blank were mostly more negative than the measured ones. This layer's mean shift is negative from the blank and positive from the stack with no layer, so the calculation doesn't show which way it moves a threshold.", "threshold_shift_of_all_cells_V": {"mean": -0.226, "standard_error": 0.074, "cells": 128, "mean_from_the_stack_with_no_layer": 0.039}, "r2SCAN": {"vacuum_step_hafnia_less_silica_eV": -1.477, "slab_gap_eV": 2.467, "highest_filled_state_shares": {"Si": 0.0, "O": 0.95, "Hf": 0.05, "Mo": 0.0, "Y": 0.0}, "lowest_empty_state_shares": {"Si": 0.01, "O": 0.38, "Hf": 0.02, "Mo": 0.57, "Y": 0.01}, "threshold_shift_V": -0.44, "largest_force_left_eV_per_angstrom": 0.304, "dopants": {"Mo": {"effective_coordination_number": 4.16, "oxygen_bond_angstrom": 1.798, "share_of_its_oxygens_on_Si": 0.22, "share_of_its_oxygens_on_Hf": 0.44}, "Y": {"effective_coordination_number": 5.11, "oxygen_bond_angstrom": 2.258, "share_of_its_oxygens_on_Si": 0.22, "share_of_its_oxygens_on_Hf": 0.56}}, "Si_O_Si_bridges": 44, "oxygens_on_one_Si": 8, "O_O_bonds": 0}, "structure_from_the_learned_potentials": {"cell_angstrom": [10.5, 10.5, 30.0], "elements": "Si Si O O Si O Si O O O O O Si O O O Si O O O O Si O O Si O O O O O Si O O O O O O Si O O Si O O O Si O O O O O O Si O Si O O O Si O Si Si O Si Si Si Si Si O Si O Si O O O O Hf O Hf O O Hf O O Hf Hf Hf O Hf Hf O Hf O O O O O O O O Hf Hf O O O Hf Hf O Hf O O O O O Hf O O Hf Hf O O O Hf O O O O O Hf O O O Hf Hf O O O O Hf Hf Hf O O O O O O O O O O O Mo O Y Y Mo O O O Mo O O O Mo O O O O Y Y", "tags": "11101100101010010100111100111001100011101110011100100000011110100000011022212222111112112111122221212221221222112112221111211121112221221121212111111111111111111111111111", "positions_angstrom": [[9.983, 8.275, 11.26], [9.99, 4.329, 11.605], [9.664, 7.236, 10.089], [8.092, 8.083, 7.802], [0.193, 2.817, 9.119], [0.871, 4.888, 15.099], [3.524, 4.917, 7.827], [3.116, 3.634, 6.883], [1.731, 10.49, 10.082], [4.098, 6.416, 5.336], [4.21, 3.026, 11.435], [0.769, 2.7, 5.906], [0.354, 0.382, 10.77], [2.774, 8.664, 6.306], [2.64, 6.227, 7.468], [7.392, 1.379, 9.932], [5.498, 5.743, 5.968], [0.269, 4.047, 10.189], [1.29, 6.825, 5.38], [4.812, 10.078, 5.9], [6.954, 6.906, 10.957], [4.778, 3.62, 10.03], [0.284, 5.483, 12.433], [4.189, 0.427, 10.743], [6.309, 0.128, 6.094], [5.06, 5.32, 7.474], [3.367, 8.511, 10.64], [3.353, 6.246, 12.235], [3.56, 4.483, 9.377], [6.863, 2.955, 7.537], [2.055, 2.389, 6.863], [5.144, 2.32, 9.121], [9.435, 6.445, 14.463], [10.346, 6.828, 7.721], [1.585, 2.335, 8.421], [8.13, 5.674, 8.815], [0.522, 0.73, 12.355], [7.215, 0.632, 11.382], [6.002, 1.282, 12.266], [6.619, 6.899, 5.912], [9.765, 1.522, 13.062], [10.164, 1.609, 10.014], [8.846, 8.109, 12.376], [3.594, 10.123, 8.335], [2.75, 7.057, 6.075], [8.466, 4.744, 11.287], [6.098, 4.533, 10.214], [6.974, 9.545, 11.171], [6.418, 1.572, 5.334], [9.166, 7.465, 5.48], [8.458, 0.92, 12.356], [3.431, 10.082, 6.728], [10.021, 4.987, 5.969], [7.791, 7.989, 6.194], [2.642, 0.963, 6.364], [6.151, 4.342, 5.36], [6.517, 0.387, 7.679], [0.466, 5.94, 13.979], [9.804, 9.7, 10.537], [3.233, 9.971, 9.902], [4.45, 1.496, 11.902], [9.66, 3.036, 7.89], [7.399, 5.476, 10.301], [9.029, 7.041, 8.641], [10.364, 6.546, 6.11], [6.956, 3.012, 5.904], [6.589, 1.735, 8.564], [8.534, 3.008, 5.507], [9.867, 3.431, 6.315], [9.961, 3.098, 12.669], [7.244, 8.147, 11.993], [7.341, 9.453, 5.641], [5.966, 7.376, 24.659], [8.358, 9.125, 22.652], [3.158, 0.375, 24.607], [7.753, 1.874, 20.542], [5.637, 2.126, 22.848], [9.775, 0.372, 23.137], [5.965, 0.376, 24.66], [3.109, 9.126, 22.65], [5.752, 5.234, 20.159], [1.112, 9.687, 19.773], [9.631, 1.338, 20.358], [3.544, 2.243, 20.465], [2.374, 5.884, 20.069], [7.11, 9.125, 24.237], [1.539, 7.522, 20.88], [0.283, 2.8, 19.595], [4.524, 7.376, 23.133], [2.154, 7.114, 18.335], [7.566, 8.69, 20.36], [3.438, 1.165, 13.14], [0.215, 1.639, 17.617], [5.637, 5.625, 22.847], [3.108, 2.127, 22.65], [0.716, 0.372, 24.663], [3.108, 5.629, 22.65], [4.908, 0.614, 15.236], [8.406, 3.876, 24.611], [8.898, 5.454, 20.398], [1.861, 5.623, 24.238], [5.965, 3.877, 24.661], [0.386, 9.124, 22.85], [4.098, 7.433, 20.703], [7.111, 5.625, 24.238], [1.861, 2.123, 24.237], [7.64, 1.857, 18.336], [7.11, 2.124, 24.238], [0.716, 3.874, 24.665], [3.156, 3.875, 24.606], [8.771, 9.009, 15.617], [4.472, 3.985, 21.08], [8.358, 2.126, 22.653], [2.848, 9.129, 20.643], [0.618, 9.176, 17.331], [3.158, 7.376, 24.609], [9.774, 7.373, 23.138], [4.525, 3.876, 23.133], [3.978, 0.344, 21.1], [6.938, 7.031, 16.051], [9.836, 3.852, 21.116], [5.435, 1.24, 17.373], [0.386, 5.623, 22.851], [6.179, 8.376, 18.943], [6.694, 10.278, 16.858], [9.369, 7.475, 20.872], [0.385, 2.124, 22.852], [4.461, 7.711, 18.381], [2.004, 3.868, 20.122], [8.917, 9.118, 18.958], [0.718, 7.373, 24.662], [1.862, 9.122, 24.236], [9.774, 3.873, 23.138], [7.076, 6.619, 20.591], [8.407, 7.376, 24.612], [8.407, 0.374, 24.61], [1.921, 1.514, 19.558], [0.207, 7.926, 19.2], [4.525, 0.377, 23.134], [1.786, 0.197, 18.043], [5.636, 9.126, 22.847], [7.03, 0.103, 20.722], [8.358, 5.627, 22.652], [7.216, 3.891, 20.5], [2.087, 10.072, 15.31], [0.245, 5.826, 19.536], [3.693, 8.68, 13.538], [6.879, 5.139, 18.257], [6.148, 2.979, 16.675], [8.558, 4.039, 16.116], [4.177, 7.962, 16.407], [8.651, 7.282, 15.878], [2.214, 2.428, 15.176], [8.848, 0.029, 17.337], [0.136, 3.021, 15.777], [2.781, 7.817, 12.319], [9.547, 6.918, 17.346], [9.751, 1.435, 14.664], [3.364, 1.105, 17.041], [3.121, 0.947, 14.963], [1.52, 7.179, 14.099], [9.224, 3.847, 18.645], [3.476, 9.482, 18.692], [7.616, 3.692, 17.545], [6.462, 8.132, 13.37], [4.995, 2.018, 19.161], [4.25, 5.693, 18.881], [0.985, 8.191, 11.815], [2.021, 7.867, 16.135], [5.742, 8.925, 15.168]]}, "structure_after_r2SCAN": {"cell_angstrom": [10.5, 10.5, 30.0], "elements": "Si Si O O Si O Si O O O O O Si O O O Si O O O O Si O O Si O O O O O Si O O O O O O Si O O Si O O O Si O O O O O O Si O Si O O O Si O Si Si O Si Si Si Si Si O Si O Si O O O O Hf O Hf O O Hf O O Hf Hf Hf O Hf Hf O Hf O O O O O O O O Hf Hf O O O Hf Hf O Hf O O O O O Hf O O Hf Hf O O O Hf O O O O O Hf O O O Hf Hf O O O O Hf Hf Hf O O O O O O O O O O O Mo O Y Y Mo O O O Mo O O O Mo O O O O Y Y", "tags": "11101100101010010100111100111001100011101110011100100000011110100000011022212222111112112111122221212221221222112112221111211121112221221121212111111111111111111111111111", "positions_angstrom": [[9.953, 8.299, 11.23], [9.994, 4.298, 11.551], [9.666, 7.234, 10.082], [8.092, 8.083, 7.802], [0.192, 2.802, 9.103], [0.92, 4.886, 15.013], [3.524, 4.917, 7.827], [3.116, 3.634, 6.883], [1.651, 10.423, 9.991], [4.098, 6.416, 5.336], [4.205, 3.044, 11.443], [0.769, 2.7, 5.906], [0.317, 0.362, 10.736], [2.774, 8.664, 6.306], [2.64, 6.227, 7.468], [7.412, 1.409, 9.929], [5.498, 5.743, 5.968], [0.268, 4.043, 10.138], [1.29, 6.825, 5.38], [4.812, 10.078, 5.9], [6.94, 6.91, 10.893], [4.777, 3.614, 10.031], [0.389, 5.409, 12.313], [4.037, 0.459, 10.798], [6.309, 0.128, 6.094], [5.06, 5.32, 7.474], [3.367, 8.501, 10.576], [3.346, 6.245, 12.194], [3.563, 4.478, 9.374], [6.863, 2.955, 7.537], [2.055, 2.389, 6.863], [5.142, 2.3, 9.136], [9.4, 6.286, 14.206], [10.346, 6.828, 7.721], [1.585, 2.335, 8.421], [8.13, 5.674, 8.815], [0.504, 0.704, 12.32], [7.222, 0.64, 11.366], [5.979, 1.261, 12.222], [6.619, 6.899, 5.912], [9.771, 1.508, 13.06], [10.149, 1.609, 10.001], [8.807, 8.124, 12.335], [3.594, 10.123, 8.335], [2.75, 7.057, 6.075], [8.474, 4.758, 11.276], [6.105, 4.512, 10.214], [6.962, 9.564, 11.099], [6.418, 1.572, 5.334], [9.166, 7.465, 5.48], [8.433, 0.898, 12.396], [3.431, 10.082, 6.728], [10.021, 4.987, 5.969], [7.791, 7.989, 6.194], [2.642, 0.963, 6.364], [6.151, 4.342, 5.36], [6.517, 0.387, 7.679], [0.48, 5.871, 13.854], [9.723, 9.717, 10.507], [3.181, 9.974, 9.884], [4.422, 1.519, 11.925], [9.66, 3.036, 7.89], [7.396, 5.468, 10.286], [9.029, 7.041, 8.641], [10.364, 6.546, 6.11], [6.956, 3.012, 5.904], [6.589, 1.735, 8.564], [8.534, 3.008, 5.507], [9.867, 3.431, 6.315], [9.94, 3.072, 12.615], [7.218, 8.16, 11.908], [7.341, 9.453, 5.641], [5.973, 7.174, 24.316], [8.365, 8.923, 22.309], [3.165, 0.174, 24.264], [7.633, 1.693, 20.211], [5.644, 1.924, 22.505], [9.782, 0.17, 22.794], [5.972, 0.174, 24.316], [3.115, 8.925, 22.307], [5.786, 5.146, 19.996], [1.202, 9.468, 19.477], [9.546, 1.123, 20.054], [3.645, 2.021, 20.155], [2.378, 5.65, 19.69], [7.116, 8.923, 23.894], [1.602, 7.281, 20.544], [0.335, 2.487, 19.348], [4.531, 7.174, 22.79], [2.262, 6.848, 17.996], [7.622, 8.533, 20.049], [3.477, 1.248, 13.234], [0.38, 1.361, 17.412], [5.644, 5.423, 22.504], [3.115, 1.925, 22.307], [0.723, 0.171, 24.32], [3.115, 5.427, 22.307], [5.082, 0.769, 15.194], [8.413, 3.675, 24.268], [8.897, 5.34, 20.09], [1.868, 5.421, 23.894], [5.972, 3.675, 24.318], [0.393, 8.922, 22.506], [4.188, 7.171, 20.404], [7.118, 5.423, 23.895], [1.868, 1.922, 23.894], [7.785, 1.801, 17.998], [7.117, 1.923, 23.895], [0.723, 3.672, 24.322], [3.163, 3.674, 24.262], [8.878, 8.918, 15.31], [4.489, 3.804, 20.758], [8.364, 1.925, 22.31], [2.924, 8.875, 20.314], [0.691, 8.999, 17.076], [3.164, 7.174, 24.266], [9.78, 7.172, 22.795], [4.532, 3.675, 22.79], [4.019, 0.117, 20.768], [6.98, 6.99, 15.846], [9.838, 3.679, 20.733], [5.731, 1.263, 17.257], [0.392, 5.422, 22.508], [6.26, 8.2, 18.614], [6.857, 10.23, 16.661], [9.426, 7.313, 20.561], [0.392, 1.922, 22.509], [4.581, 7.472, 18.068], [2.064, 3.646, 19.735], [8.984, 8.959, 18.657], [0.724, 7.172, 24.319], [1.869, 8.92, 23.893], [9.78, 3.671, 22.795], [7.086, 6.551, 20.452], [8.414, 7.174, 24.269], [8.414, 0.172, 24.267], [1.991, 1.25, 19.387], [0.235, 7.756, 18.88], [4.532, 0.175, 22.791], [1.935, 0.001, 17.785], [5.643, 8.925, 22.504], [7.024, -0.108, 20.455], [8.364, 5.426, 22.309], [7.25, 3.767, 20.168], [2.313, 10.141, 15.488], [0.242, 5.654, 19.188], [3.608, 8.71, 13.467], [7.507, 5.255, 18.2], [6.154, 3.194, 16.736], [8.528, 4.002, 15.753], [4.288, 7.809, 16.129], [8.688, 7.202, 15.611], [2.352, 2.535, 15.327], [9.067, -0.098, 17.023], [0.183, 3.062, 15.838], [2.755, 7.81, 12.238], [9.651, 6.821, 17.023], [9.821, 1.438, 14.667], [3.612, 1.182, 17.11], [3.276, 1.082, 15.076], [1.471, 7.156, 13.938], [9.621, 3.522, 18.005], [3.544, 9.222, 18.365], [7.816, 3.705, 17.305], [6.396, 8.139, 13.254], [5.406, 1.772, 19.18], [4.462, 5.461, 18.544], [0.962, 8.246, 11.749], [2.133, 7.761, 15.912], [5.805, 8.953, 15.065]]}, "run_times": ["melt and quench of 2 cells with the learned potential PET-MAD, 64 runs (170 atoms): 2,051 to 5,493 s each on 4 vCPUs (AMD EPYC, Intel Xeon).", "r²SCAN relaxation, 128 runs (170 atoms): 131 to 1,350 s each on 16 vCPUs (AMD EPYC, Intel Xeon).", "HSE06 single point, 4 runs (170 atoms): 487 to 845 s each on 16 vCPUs (AMD EPYC, Intel Xeon)."]}